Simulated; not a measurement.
{"formula": "KZrTe2", "space_group": "R3m", "property": "magnetic moments under pressure", "method": {"name": "r²SCAN+rVV10, from cells of slightly less and more volume with the shape and atoms relaxed, at 0 K", "program": "dft", "known_error": "In our tests of r²SCAN on three strongly magnetic metals, the net moment's fall with pressure was within 12% of the measured one in two of them, but three times too small in YFe₂, and in 29 crystals whose d ln m/d ln V was 1 or more, another meta-GGA found no magnetic order in half, and typically differed by a factor of two in the rest."}, "notes": ["The values leave out spin–orbit coupling."], "caution": "The crystal's structure or ground state is in some doubt; see the notes after the results.", "values": {"log_moment_slope_with_log_volume": null, "hydrostatic_bulk_modulus_GPa": null}, "structure": {"cell": {"a": 4.122, "c": 25.295}, "sites": [["K", "3a", 0, 0, 0], ["Zr", "3a", 0, 0, 0.1684], ["Te", "3a", 0, 0, 0.5701], ["Te", "3a", 0, 0, 0.7662]], "relaxed_in": "r²SCAN+rVV10", "starting_structure": "a calculated one from the Alexandria database"}, "ground_state": {"method": "r²SCAN+rVV10", "program": "dft", "energy_above_hull_meV_per_atom": 22, "magnetic_order": "ferromagnetic", "kind_of_order_is_decided_in_this_method": false}, "notes_on_the_results": {"notes": ["Under pressure the cell's shape doesn't follow smoothly, so the numbers that follow may be far off, and don't count as results. With 2% less and more volume (steps of 0.02 in ln V), and the shape and atoms relaxed, in the same magnetic order, the pressure changes by +0.81 and −0.58 GPa, which is a bulk modulus of 35.0 GPa. Each 1% of volume changes a by 0.38% and c by 0.23%. The moments are too weak for a slope, at 0.047 μB per atom. From the squeezed cell to the stretched one, the integral of the spin density's size is 0.000, 0.047 and 0.143 μB per atom.", "The remaining notes are on the crystal's structure and ground state.", "Another structure of this formula, one built by analogy with a form of KZrS₂, in space group R-3m, lies 8 meV per atom below the crystal.", "The magnetic order is undecided, since the lowest states are too close to rank with confidence. DFT often gives a metal weak moments that the real one lacks, so this one's may not be real."]}, "run_times": {"this_property": ["r²SCAN+rVV10 relaxation in a fixed cell, 9 runs (4 atoms, 2,048 k-points, spin-polarised): from 31 s (1 step) to 1.8 min (3 steps) on 16 vCPUs, summing to 9.2 min."]}}